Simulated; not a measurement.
{"formula": "La6N3S4Cl", "space_group": "Pnma", "property": "Bader charges", "method": {"name": "r²SCAN, with Bader's analysis of the density", "program": "our DFT code", "known_error": "In our tests on over 100 crystals, our DFT code's and VASP's mean charges of an element differed by 0.01 e in the median, and by about 0.3 e at most, in perchlorates, where our DFT code's match a calculation with all the electrons."}, "notes": ["Sites are numbered by element in the order of the structure's list, and are given only where an element's atoms differ by 0.05 e or more.", "A Bader charge is not an oxidation state: in a salt it's usually smaller, and in an alloy it also counts how the atoms share the space.", "Our own script averages the atoms' charges, and gives any maximum of the density on a bond between two like atoms of a non-metal or metalloid to those atoms.", "The remaining notes are on the crystal's structure and ground state.", "The gap in r²SCAN is typically 20 to 30% too narrow, by our tests."], "structure": {"cell": {"a": 11.902, "b": 4.117, "c": 27.238}, "sites": [["La", "4c", 0.0533, 0.25, 0.1905], ["La", "4c", 0.057, 0.25, 0.9257], ["La", "4c", 0.0909, 0.25, 0.4595], ["La", "4c", 0.1173, 0.25, 0.7055], ["La", "4c", 0.2609, 0.25, 0.3299], ["La", "4c", 0.2671, 0.25, 0.0648], ["N", "4c", 0.3868, 0.25, 0.2608], ["N", "4c", 0.4032, 0.25, 0.0108], ["N", "4c", 0.4361, 0.25, 0.3746], ["S", "4c", 0.2857, 0.25, 0.8961], ["S", "4c", 0.3204, 0.25, 0.6391], ["S", "4c", 0.3531, 0.25, 0.5051], ["S", "4c", 0.4557, 0.25, 0.1359], ["Cl", "4c", 0.367, 0.25, 0.7663]], "relaxed_in": "r²SCAN", "starting_structure": "a calculated one from the Materials Project"}, "values": {"mean_charges_e": {"La": 1.88, "N": -1.7, "S": -1.33, "Cl": -0.82}, "charges_of_unlike_sites_e": {"La1": 1.81, "La2": 1.93, "La3": 1.91, "La4": 1.94, "La5": 1.85, "La6": 1.83, "N1": -1.75, "N2": -1.67, "N3": -1.69, "S1": -1.28, "S2": -1.36, "S3": -1.37, "S4": -1.32}, "mean_basin_volumes_Å3": {"La": 21.6, "N": 18.7, "S": 30.3, "Cl": 26.7}}, "ground_state": {"method": "r²SCAN", "program": "our DFT code", "energy_above_hull_meV_per_atom": 62, "magnetic_order": "none"}, "notes_on_the_results": {"notes": ["The remaining notes are on the crystal's structure and ground state.", "The crystal lies 62 meV per atom above another structure of this formula, one built by analogy with a form of La₆N₃S₄Br, in space group Pnma too but with its atoms arranged differently."]}, "run_times": {"this_property": ["Our DFT code, r²SCAN single point with Bader charges (56 atoms, 28 k-points): 54 s on 16 vCPUs (AMD EPYC)."]}}